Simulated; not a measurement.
{"series": "Y through openings in monolayer 1H-WS₂", "what_changes": "the opening", "about": "These values are gathered from the members' own records, and the series may have further members that aren't given here. A pair of members is compared in the methods that have both. The methods disagree on it if two put it in opposite orders, each by more than any stated margin, and it's otherwise too close to tell if one is within that margin. Signs are counted likewise. A percentage is null where the mean size is within the margin. Agreement between methods doesn't show that they're right.", "quantities": [{"quantity": "the barrier for one neutral atom to pass through, from where it lands on the upper face (0 where it falls into the opening; a low one can hide a deep trap, as it leaves out the energy to get away), in eV", "methods_and_checks": ["Plane-wave PAW DFT in our DFT code, on a neutral, free-standing sheet. r²SCAN+rVV10 (in TaS₂ and NbS₂, rev-vdW-DF2) relaxed the minima and paths, which the learned potential PET-MAD-S 1.6 proposed, and the other functionals are single points at its structures. The barriers are unchecked, as we found no measured one for a metal's passage through a known opening. Against related measurements, mostly on supported sheets or bulk crystals, r²SCAN+rVV10 missed two of our marks. Taking a top under the free atom's energy plus 0.3 eV as passable, it gave 4 of 5 reported outcomes (3 of them inferred with DFT's help), but not the only one that was blocked, Au at bilayer silica. For K on graphene it gave a binding 46% (0.46 eV) stronger, and a height just over 7% lower, than those on graphite, against marks of 25% and 7%. It met our marks on 6 bond lengths in graphene's holes (1.2% off on average; 4 are EXAFS fits of N-doped carbon powders) and on adatoms' sites and magnetism (5 of 6 right, but not Co's site). The search can miss a lower path or minimum. A second one, with other random starts and twice the effort, moved 5 of 58 random cases' barriers by over 0.1 eV: one down by 0.4 eV (53%), and four up by 8 to 14%. Another learned potential led DFT to a barrier over 0.1 eV lower in 2 of 27 (by 4 to 5%), and to such a deeper minimum in 1 of 28 (by 7% of its binding). Cells about twice as large moved 10 barriers by 0.05 eV on average (1.5% of their mean, but 45% of the smallest), and their binding energies by up to 7%, though the cases that depend most on the k-mesh weren't among them. In 4 cases VASP, on the same structures, differed by up to 0.02 eV in the barrier (at most 8%) and up to 0.13 eV in the binding energy (29% of that one)."], "members": [{"member": "O in place of one S of the upper face", "r²SCAN+rVV10": 6.16, "HSE06+rVV10": 6.26, "rev-vdW-DF2": 6.07, "RPBE": 6.18}, {"member": "no defect", "note": "In r²SCAN+rVV10 the cell's moment is 3 μB at the upper landing and 1 at the top, so the barrier assumes that the spin changes freely on the way.", "r²SCAN+rVV10": 5.4, "HSE06+rVV10": 4.9, "rev-vdW-DF2": 5.47, "RPBE": 5.95}, {"member": "one S vacancy in the upper face", "r²SCAN+rVV10": 8.06, "HSE06+rVV10": 7.85, "rev-vdW-DF2": 7.94, "RPBE": 8.23}, {"member": "one W vacancy", "note": "A trap lies on the path, out of which the atom has to climb about 3.8 eV in r²SCAN+rVV10, more than the barrier from above. In r²SCAN+rVV10 the opening holds the atom 8.5 eV more tightly than the perfect sheet does, so getting away costs more than passing.", "r²SCAN+rVV10": 0.16, "HSE06+rVV10": 0.0, "rev-vdW-DF2": 0.19, "RPBE": 0.21}, {"member": "two S vacancies, one in each face and as close as they can be", "r²SCAN+rVV10": 6.04, "HSE06+rVV10": 6.31, "rev-vdW-DF2": 5.78, "RPBE": 5.77}, {"member": "two neighbouring S vacancies in the upper face", "r²SCAN+rVV10": 5.94, "HSE06+rVV10": 5.96, "rev-vdW-DF2": 5.69, "RPBE": 6.0}, {"member": "a vacancy of one W and three of its S neighbours (cut from the upper face)", "note": "In r²SCAN+rVV10 the opening holds the atom 4.9 eV more tightly than the perfect sheet does, so getting away costs more than passing.", "r²SCAN+rVV10": 0.73, "HSE06+rVV10": 0.66, "rev-vdW-DF2": 0.73, "RPBE": 0.66}, {"member": "two neighbouring empty S columns", "note": "A trap lies on the path, out of which the atom has to climb about 4.0 eV in r²SCAN+rVV10, more than the barrier from above.", "r²SCAN+rVV10": 3.66, "HSE06+rVV10": 3.54, "rev-vdW-DF2": 3.77, "RPBE": 4.02}, {"member": "a vacancy of one W and all its six S neighbours", "note": "In r²SCAN+rVV10 the opening holds the atom 6.3 eV more tightly than the perfect sheet does, so getting away costs more than passing. ", "r²SCAN+rVV10": 0.64, "HSE06+rVV10": 0.65, "rev-vdW-DF2": 0.38, "RPBE": 0.52}], "agreement": {"margin": 0.1, "all methods": {"on_each_member's_sign": {"agree": 8, "disagree": 0, "too_close_to_tell": 1}, "on_each_pair's_order": {"agree": 31, "disagree": 2, "too_close_to_tell": 3}}, "HSE06+rVV10 against r²SCAN+rVV10": {"on_each_member's_sign": {"agree": 8, "disagree": 0, "too_close_to_tell": 1}, "on_each_pair's_order": {"agree": 33, "disagree": 0, "too_close_to_tell": 3}, "mean_difference": -0.0733, "mean_absolute_difference_as_percent_of_the_mean_size": 4.0, "mean_absolute_difference_in_changes_between_members_as_percent_of_their_mean_size": 7.4}, "rev-vdW-DF2 against r²SCAN+rVV10": {"on_each_member's_sign": {"agree": 9, "disagree": 0}, "on_each_pair's_order": {"agree": 34, "disagree": 0, "too_close_to_tell": 2}, "mean_difference": -0.0856, "mean_absolute_difference_as_percent_of_the_mean_size": 3.2, "mean_absolute_difference_in_changes_between_members_as_percent_of_their_mean_size": 5.2}, "RPBE against r²SCAN+rVV10": {"on_each_member's_sign": {"agree": 9, "disagree": 0}, "on_each_pair's_order": {"agree": 32, "disagree": 1, "too_close_to_tell": 3}, "mean_difference": 0.0833, "mean_absolute_difference_as_percent_of_the_mean_size": 4.5, "mean_absolute_difference_in_changes_between_members_as_percent_of_their_mean_size": 8.6}}}, {"quantity": "the atom's binding energy in the deepest minimum that was found at the opening with the sheet's atoms in their places, from the free atom (positive where it binds), in eV", "methods_and_checks": ["Plane-wave PAW DFT in our DFT code, on a neutral, free-standing sheet. r²SCAN+rVV10 (in TaS₂ and NbS₂, rev-vdW-DF2) relaxed the minima and paths, which the learned potential PET-MAD-S 1.6 proposed, and the other functionals are single points at its structures. The barriers are unchecked, as we found no measured one for a metal's passage through a known opening. Against related measurements, mostly on supported sheets or bulk crystals, r²SCAN+rVV10 missed two of our marks. Taking a top under the free atom's energy plus 0.3 eV as passable, it gave 4 of 5 reported outcomes (3 of them inferred with DFT's help), but not the only one that was blocked, Au at bilayer silica. For K on graphene it gave a binding 46% (0.46 eV) stronger, and a height just over 7% lower, than those on graphite, against marks of 25% and 7%. It met our marks on 6 bond lengths in graphene's holes (1.2% off on average; 4 are EXAFS fits of N-doped carbon powders) and on adatoms' sites and magnetism (5 of 6 right, but not Co's site). The search can miss a lower path or minimum. A second one, with other random starts and twice the effort, moved 5 of 58 random cases' barriers by over 0.1 eV: one down by 0.4 eV (53%), and four up by 8 to 14%. Another learned potential led DFT to a barrier over 0.1 eV lower in 2 of 27 (by 4 to 5%), and to such a deeper minimum in 1 of 28 (by 7% of its binding). Cells about twice as large moved 10 barriers by 0.05 eV on average (1.5% of their mean, but 45% of the smallest), and their binding energies by up to 7%, though the cases that depend most on the k-mesh weren't among them. In 4 cases VASP, on the same structures, differed by up to 0.02 eV in the barrier (at most 8%) and up to 0.13 eV in the binding energy (29% of that one)."], "members": [{"member": "O in place of one S of the upper face", "r²SCAN+rVV10": 3.21, "HSE06+rVV10": 3.37, "rev-vdW-DF2": 3.14, "RPBE": 2.25}, {"member": "no defect", "r²SCAN+rVV10": 1.98, "HSE06+rVV10": 1.84, "rev-vdW-DF2": 1.93, "RPBE": 1.23}, {"member": "one S vacancy in the upper face", "r²SCAN+rVV10": 5.47, "HSE06+rVV10": 5.66, "rev-vdW-DF2": 5.18, "RPBE": 4.37}, {"member": "one W vacancy", "r²SCAN+rVV10": 10.44, "HSE06+rVV10": 11.15, "rev-vdW-DF2": 9.87, "RPBE": 8.86}, {"member": "two S vacancies, one in each face and as close as they can be", "r²SCAN+rVV10": 4.94, "HSE06+rVV10": 5.14, "rev-vdW-DF2": 4.67, "RPBE": 3.88}, {"member": "two neighbouring S vacancies in the upper face", "r²SCAN+rVV10": 5.6, "HSE06+rVV10": 5.78, "rev-vdW-DF2": 5.31, "RPBE": 4.53}, {"member": "a vacancy of one W and three of its S neighbours (cut from the upper face)", "r²SCAN+rVV10": 6.84, "HSE06+rVV10": 7.02, "rev-vdW-DF2": 6.71, "RPBE": 5.94}, {"member": "two neighbouring empty S columns", "note": "In r²SCAN+rVV10 a minimum with an atom of the sheet out of its place lies 0.47 eV deeper.", "r²SCAN+rVV10": 5.6, "HSE06+rVV10": 5.87, "rev-vdW-DF2": 5.26, "RPBE": 4.47}, {"member": "a vacancy of one W and all its six S neighbours", "r²SCAN+rVV10": 8.33, "HSE06+rVV10": 8.47, "rev-vdW-DF2": 8.01, "RPBE": 7.42}], "agreement": {"margin": 0.1, "all methods": {"on_each_member's_sign": {"agree": 9, "disagree": 0}, "on_each_pair's_order": {"agree": 34, "disagree": 0, "too_close_to_tell": 2}}, "HSE06+rVV10 against r²SCAN+rVV10": {"on_each_member's_sign": {"agree": 9, "disagree": 0}, "on_each_pair's_order": {"agree": 35, "disagree": 0, "too_close_to_tell": 1}, "mean_difference": 0.21, "mean_absolute_difference_as_percent_of_the_mean_size": 4.1, "mean_absolute_difference_in_changes_between_members_as_percent_of_their_mean_size": 7.3}, "rev-vdW-DF2 against r²SCAN+rVV10": {"on_each_member's_sign": {"agree": 9, "disagree": 0}, "on_each_pair's_order": {"agree": 34, "disagree": 0, "too_close_to_tell": 2}, "mean_difference": -0.259, "mean_absolute_difference_as_percent_of_the_mean_size": 4.4, "mean_absolute_difference_in_changes_between_members_as_percent_of_their_mean_size": 6.2}, "RPBE against r²SCAN+rVV10": {"on_each_member's_sign": {"agree": 9, "disagree": 0}, "on_each_pair's_order": {"agree": 34, "disagree": 0, "too_close_to_tell": 2}, "mean_difference": -1.05, "mean_absolute_difference_as_percent_of_the_mean_size": 18.0, "mean_absolute_difference_in_changes_between_members_as_percent_of_their_mean_size": 8.5}}}]}